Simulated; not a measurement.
{"formula": "PaNbVO6", "space_group": "P-31c", "property": "orbital make-up of the electronic states", "method": {"name": "r²SCAN+U (U = 1 eV on V), with Löwdin's projections of the states", "program": "our DFT code", "known_error": "In our tests on eleven compounds of Cr to Ni, VASP's U, which acts on other orbitals than our DFT code's, gave the d states 1 to 9 points more of the valence edge, in one made the lowest empty state another band's, and moved the d states' centre up by up to 0.4 eV and the anion's p down by up to 0.6 in the five where those were compared, while another choice of orbitals often changes a share by 10 to 60% of itself."}, "notes": ["Our DFT code projects the states on free atoms' orbitals, made orthogonal by Löwdin's method, and our own script averages over energy, so counts and shares are approximate.", "A shell's centre is the mean energy of the middle 80% of its filled states, over all its element's atoms, and its marks are the means around their 10% and 90% points. Its count includes its share of the bonds, so a formally empty shell has one too.", "What a shell has below the lowest energy that is counted, as in the 2s bands of N, O and F, is left out, so its count can be short.", "Energies are from the valence-band top, and states are counted down to −12 eV. A shell may have gaps between its marks, so its centre is a mean and needn't be a level. Weight in a distant band can pull a mark far out, and the centre too.", "The U lowers the filled states of the shell that it acts on and raises the empty ones, so these figures depend on its size.", "In reality the 5f states of Pa are much changed by spin–orbit coupling and by correlation, which are left out, so their figures are only a rough guide.", "The shares of the highest filled and the lowest empty state are means over any states that are degenerate with them. Those within 0.3 eV can differ, since a flatter band nearby can outweigh that state.", "The rest of the states lies in shells that aren't named, such as most elements' outer s, or in no orbital, as between the atoms. Most metals' empty p shells aren't projected on, so their neighbours' counts and shares take in part of that weight.", "The d shell of Pa is wide enough to take in part of the neighbours' states, so its weight in the filled states can be too high.", "The remaining notes are on the crystal's structure and ground state.", "Few compounds of Pa have been made, so a missing competing phase is likelier than usual.", "In our tests on oxides, the gap in r²SCAN with a U missed measured ones by 0.5 eV on average, and was about as often too wide as too narrow.", "r²SCAN+U can choose the wrong magnetic order, or give one to a crystal that really has none."], "caution": "The crystal's structure or ground state is in some doubt; see the notes after the results.", "structure": {"cell": {"a": 5.281, "c": 9.136}, "sites": [["Pa", "2c", "1/3", "2/3", 0.25], ["Nb", "2b", 0, 0, 0], ["V", "2d", "2/3", "1/3", 0.25], ["O", "12i", 0.0146, 0.3209, 0.6237]], "relaxed_in": "r²SCAN+U (U = 1 eV on V)", "starting_structure": "a calculated one from the Alexandria database"}, "values": {"filled_shells": {"Pa 6d": {"electrons_per_atom": 1.6, "centre_eV": -5.37, "lower_mark_eV": -6.7, "upper_mark_eV": -2.9}, "Pa 5f": {"electrons_per_atom": 1.5, "centre_eV": -3.63, "lower_mark_eV": -5.7, "upper_mark_eV": -0.8}, "Nb 4d": {"electrons_per_atom": 2.5, "centre_eV": -5.64, "lower_mark_eV": -6.8, "upper_mark_eV": -3.0}, "V 3d": {"electrons_per_atom": 3.3, "centre_eV": -1.28, "lower_mark_eV": -5.3, "upper_mark_eV": 0.0}, "O 2p": {"electrons_per_atom": 4.8, "centre_eV": -4.34, "lower_mark_eV": -6.4, "upper_mark_eV": -2.7}}, "shares_within_0.3_eV_of_the_valence_band_top_percent": {"V 3d": 75, "O 2p": 12, "Pa 5f": 7, "Nb 4d": 3, "Pa 6d": 2, "the rest": 1}, "shares_within_0.3_eV_of_the_conduction_band_bottom_percent": {"Pa 5f": 46, "Nb 4d": 39, "O 2p": 7, "V 3d": 5, "Pa 6d": 2, "the rest": 2}, "shares_of_the_highest_filled_state_percent": {"V 3d": 79, "O 2p": 13, "Nb 4d": 3, "Pa 6d": 2, "Pa 5f": 2, "the rest": 1}, "shares_of_the_lowest_empty_state_percent": {"Pa 5f": 48, "Nb 4d": 41, "O 2p": 6, "V 3d": 3, "the rest": 2}}, "ground_state": {"method": "r²SCAN+U", "program": "our DFT code", "energy_above_hull_meV_per_atom": 94, "magnetic_order": "antiferromagnetic", "kind_of_order_is_decided_in_this_method": false}, "notes_on_the_results": {"notes": ["The remaining notes are on the crystal's structure and ground state.", "The magnetic order is undecided, since the lowest states are too close to rank with confidence.", "The gap depends on the order: in r²SCAN+U and on the same k-points, another state, with a net moment of 3.0 μB per formula unit, has a gap that is 0.10 eV narrower."]}, "run_times": {"this_property": ["Our DFT code, r²SCAN+U single point with density of states (18 atoms, 108 k-points, 864-point k-mesh for the density of states, spin-polarised): 67 s on 16 vCPUs (Intel Xeon)."]}}